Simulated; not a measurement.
{"formula": "MgUF5", "space_group": "C2/c", "property": "magnetic ground state among collinear orders", "method": {"name": "r²SCAN+U (U = 1 eV on uranium)", "program": "dft", "known_error": "On oxides and halides of Ce and uranium we have tested it on only two measured magnets, which are too few to give its error."}, "notes": ["The moments are spins alone, and a site's is that within a sphere whose radius is about 0.4 of its atom's shortest bond.", "The values with spin–orbit coupling rest on a further run, with no atom moved and the spins started along c. All the others leave it out. A small change in an actinide's spin doesn't show that the coupling matters little.", "The moments on uranium are the spins alone, without the orbital moment, which opposes the spin and is usually as large or larger. The real moments on uranium, and their order, may be quite different, or they may vanish.", "In our tests on UO₂, CeO₂ and CeF₃, the gap in r²SCAN+U was about 1 to 3 eV too narrow (against the measured gaps in Chen and Kaltsoyannis, J. Phys. Chem. C 126, 11426, 2022; Lukens et al., Chemical Science, 2023; and Itoh et al., Journal of Luminescence, 2009).", "With spin–orbit coupling a gap in r²SCAN+U is usually too narrow, so it needn't be nearer the real one than the gap without."], "caution": "Some of these results are doubtful; see the notes after them.", "structure": {"cell": {"a": 9.244, "b": 6.667, "c": 7.905, "beta": 115.04}, "sites": [["Mg", "4a", 0, 0, 0], ["U", "4e", 0, 0.4472, 0.25], ["F", "4e", 0, 0.0793, 0.25], ["F", "8f", -0.0004, 0.2976, 0.9663], ["F", "8f", 0.2317, 0.0018, 0.6152]], "relaxed_in": "r²SCAN+U (U = 1 eV on uranium)", "starting_structure": "a calculated one from the Alexandria database"}, "values": {"magnetic_order": "ferromagnetic", "kind_of_order_is_decided_in_this_method": false, "net_moment_μB_per_formula_unit": 3.0, "magnetisation_T": 0.32, "site_moments_μB": {"U": 2.43}, "with_spin_orbit": {"sizes_of_spin_moments_μB": {"U": 2.34}, "net_spin_moment_μB_per_formula_unit": 2.9}, "without_it_on_the_same_k_points": {"sizes_of_spin_moments_μB": {"U": 2.43}, "net_spin_moment_μB_per_formula_unit": 3.0}, "list_of_orders": [{"order": "parallel spins", "energy_meV_per_magnetic_atom": 0}, {"order": "spins opposed in none of the U–U pairs at 4.01 Å and all at 5.33 Å", "energy_meV_per_magnetic_atom": 0.1}, {"order": "spins opposed in none of the U–U pairs at 4.01 Å and half at 5.33 Å", "energy_meV_per_magnetic_atom": 0.1}, {"order": "spins opposed in half of the U–U pairs at 4.01 Å and none at 5.33 Å", "energy_meV_per_magnetic_atom": 0.3}, {"order": "spins opposed in all of the U–U pairs at 4.01 Å and none at 5.33 Å", "energy_meV_per_magnetic_atom": 0.4}]}, "ground_state": {"method": "r²SCAN+U", "program": "dft", "energy_above_hull_meV_per_atom": 108}, "notes_on_the_results": {"notes": ["By their coarse meshes of k-points, the list's energies can be several meV off.", "The lowest orders that were compared lie within 1 meV per magnetic atom of each other, so in this method the crystal would order only below about 10 K, if at all, unless other pairs of spins couple more strongly.", "The magnetic order is undecided, since the lowest states are too close to rank with confidence. One of them has opposed spins and no net moment, and the values are for another.", "This is the lowest state found from 11 collinear starts. The list's distances and energies, per U, are from rougher runs with fewer k-points, on the structure relaxed from parallel spins. With the full k-points, and relaxed only where that promised a gain, the best other state lies 0.1 meV per U higher. The gap depends on the order: in r²SCAN+U and on the same k-points, another state, with opposed spins and no net moment, has a gap that is 0.08 eV wider. The list leaves out further states, from +0.3 up.", "The electrons with a U may settle in several states, and this is the lowest that a search found in this cell. A run that starts from free atoms' orbitals, with high parallel spins, ends instead in another insulating state. That lies 8 meV per atom above the lowest state that a search of the orbitals finds, with both on a starting guess that a learned potential had relaxed and DFT hadn't."]}}